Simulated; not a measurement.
{"formula": "GaAs", "space_group": "F-43m", "property": "point defect", "of": {"defect": "Al on Ga's site"}, "method": {"name": "DD-RSH-CAM supercell at one k-point, with the atoms relaxed from where r²SCAN left them after a search in PBEsol, and corrected for its size, with r²SCAN's changes of energy in a larger supercell of 128 atoms", "program": "VASP 6.6.1, with our DFT code for the band gap and the permittivities, and pydefect 0.10.1 for the correction", "known_error": "This sort of defect wasn't checked systematically, but donors' levels deeper than 0.1 eV were 0.4 eV from measured ones on average, and anion vacancies' 0.2 eV; those tests had no larger supercell and no relaxation in the hybrid. This method failed a later check on impurities of many sorts, though it would have passed without the cases in Ge. It missed 6 of 24 measured levels, and we allowed at most a fifth. With each missed one put at a band edge, it was off by 19% of the gap on average, and a guess of mid-gap by 28%. That leaves out 82 more, which it hadn't settled or hadn't been run for. Of the 17 in hosts other than Ge it missed 3, and was off by 14%, against that guess's 25%."}, "notes": ["VASP then relaxed the perfect cell and one of the defect's structures in DD-RSH-CAM, on the same lattice. The perfect cell's atoms hardly moved. The valence-band top is the perfect cell's highest level, moved by r²SCAN's step from its k-point to the true top, and the gap of 1.5 eV is DD-RSH-CAM's by our DFT code. DD-RSH-CAM's share of exact exchange falls from 100% at short range to 9% at long range, which is the inverse of the crystal's electronic permittivity, and is half way between at 0.4 Å.", "An electron that might trap itself beside it wasn't sought. Only the nearest neighbours are listed, so longer bonds may be left out."], "values": {"host_band_gap_eV": 1.53, "stable_charges": [0], "transition_levels": []}, "structure": {"cell": {"a": 5.666}, "sites": [["Ga", "4a", 0, 0, 0], ["As", "4c", 0.25, 0.25, 0.25]], "relaxed_in": "r²SCAN", "starting_structure": "a measured one from the Crystallography Open Database"}, "ground_state": {"method": "r²SCAN", "program": "our DFT code", "energy_above_hull_meV_per_atom": 0, "magnetic_order": "none"}, "notes_on_the_results": {"notes": ["Charges from +2 to −2 were calculated, in a supercell of 54 atoms whose images lie 12.0 Å apart. There, at one mean-value k-point, away from Γ, VASP relaxed 14 defect structures with PBEsol, and then, with r²SCAN, the best at each charge that the defect held. A relaxation stops, often at its first step in the second functional, once it is predicted to gain under 4 meV more in the first or 8 meV in the second, and that gain is counted. One that runs out of steps may have up to 50 meV left. The size correction (after Kumagai and Oba) uses a static permittivity of 13.6.", "With r²SCAN, VASP also relaxed the states that are stable or nearly so in a larger supercell, of 128 atoms whose images lie 16.0 Å apart, and corrected them likewise. That changed their energies by −0.01 eV at 0. DD-RSH-CAM wasn't run in that cell, and its energies at those charges are given the same changes.", "The defect is neutral at every Fermi level, with no level found in the gap. No positive state was found to be stable in the gap. No negative state was found to be stable in the gap.", "Counting from the valence-band top, the study from r²SCAN's energies, in HSE06's gap of 1.4 eV, has no level in the gap.", "At a charge of 0, it has 4 As at 2.45 Å, where Ga had 4 As at 2.45 Å.", "The defect's own relaxation in DD-RSH-CAM gained 0.00 eV at 0.", "The functionals r²SCAN, HSE06 and DD-RSH-CAM agree that this defect stays neutral, with no donor or acceptor level. These results aren't independent: each hybrid starts from r²SCAN's structures and spins and tries no other charge, and r²SCAN takes HSE06's band edges.", "Across a series of dopants on Ga's site in this crystal, r²SCAN, HSE06 and DD-RSH-CAM mostly agree on the trend of the levels that all three give as values. Among 19 dopants, 142 pairs of those levels have the same charges and lie at least 5% of the gap apart in some functional, and all three put 128 of these pairs in the same order. That leaves out any level that one of them doesn't settle, on which they may agree less. On whether a dopant can turn positive, negative, both or neither anywhere in the gap, they agree for 26 of the 29 whose stable charges all three give.", "The remaining notes are on the crystal's structure and ground state.", "At its size, the gap in r²SCAN is typically 20 to 40% too narrow, by our tests, and can be under half the real one."]}, "run_times": {"this_property": ["Our DFT code, r²SCAN DFPT permittivity and Born charges with their ground state (2 atoms, 8×8×8 k-mesh, further k-points of its own for the field's response): 8 s on 4 vCPUs (Intel Xeon).", "Our DFT code, RPA@r²SCAN dielectric matrix at one q-point with its ground state (2 atoms, 2×2×2 k-mesh, 408 empty bands, 150 eV screening cutoff): 3 s on 4 vCPUs (Intel Xeon).", "Our DFT code, DD-RSH-CAM single point (2 atoms, 7×7×7 k-mesh): 7 s on 16 vCPUs (Intel Xeon).", "Our DFT code, DD-RSH-CAM's screened stand-in single point with band energies (2 atoms, 7×7×7 k-mesh, bands at 1 k-point): 9 s on 16 vCPUs (Intel Xeon).", "Our DFT code, r²SCAN single point (2 atoms, 6×6×6 k-mesh): 3 s on 4 vCPUs (AMD EPYC).", "Our DFT code, HSE06 single point with band energies (2 atoms, 7×7×7 k-mesh, bands at 1 k-point): 8 s on 16 vCPUs (AMD EPYC).", "Our DFT code, r²SCAN single point with band energies (2 atoms, 7×7×7 k-mesh, bands at 4 k-points): 4 s on 4 vCPUs (AMD EPYC).", "Our DFT code, r²SCAN DFPT Γ-point phonons, permittivity and Born charges with their ground state (2 atoms, 8×8×8 k-mesh, further k-points of its own for the field's response): 16 s on 4 vCPUs (Intel Xeon).", "pydefect, finite-size charge corrections, 11 runs: 2 s each on 4 vCPUs, summing to 22 s.", "Its runs, timed or not, include those on the perfect crystal, and the semilocal search for the defect's structures."]}}